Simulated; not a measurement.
{"formula": "CaPtGa2", "space_group": "Cmcm", "property": "optical response and colour of a metal", "method": {"name": "r²SCAN", "program": "dft", "known_error": "In our tests on 21 metals, its reflectance near 633 nm missed the measured one by 4 percentage points in the median, but by 19 to 28 in copper, TiN and AuAl₂, and in an earlier test by 38 in VN."}, "notes": ["The spectrum is that of independent particles, without local fields or spin–orbit coupling. The free electrons' damping isn't calculated, but taken as 0.1 eV. The transitions between bands are smeared by 0.1 eV, and their lifetimes, which would smooth peaks and dips, are left out.", "A reflectance is a flat surface's at normal incidence, and the colour is that of its mirror reflection in daylight. They and ε are means over polarisations. The film is free-standing and has that mean ε, and the sunlight is AM1.5G. The sphere is far smaller than the wavelength, and a value for a range is a mean over photon energy. The dip is the lowest clear local minimum from 390 to 750 nm, and its place is only rough.", "The lowest plasmon is taken as the first energy at which ε₁ rises through zero with an ε₂ under 2, or under 5 if that zero is sharp. The strongest peak of energy loss can lie far higher. Over 8 eV ε₁ often grazes zero, so the plasmon can be many eV wide, and another zero could have counted. Its energy hasn't been tested against measurement."], "values": {"unscreened_plasma_energy_of_free_electrons_eV": 5.32, "least_unscreened_plasma_energy_over_polarisations_eV": 4.22, "polarisation_of_plasmon_and_onset": "along a", "lowest_plasmon_eV": 13.59, "interband_onset_eV": null, "reflectance_percent": {"450 nm": 51, "550 nm": 51, "633 nm": 55, "650 nm": 55}, "permittivity_at_633_nm": {"ε1": -2.0, "ε2": 15}, "dip_in_reflectance": {"wavelength_nm": 480, "reflectance_percent": 49}, "interband_ε2": {"0.5 eV": 32, "0.75 eV": 31, "1 eV": 30, "1.25 eV": 22, "1.5 eV": 18, "2 eV": 15, "3 eV": 10, "5 eV": 6.0}, "plasmonic_quality_−ε1/ε2_at_633_nm": 0.13, "colour_CIELAB": {"L*": 77, "a*": 3, "b*": 1, "C*": 3}, "sunlight_absorbed_by_an_opaque_piece_percent": 40, "daylight_through_a_10_nm_film_percent": 30, "width_of_hyperbolic_range_eV": 0.0, "absorption_of_a_small_sphere_in_water_um2_per_um3": {"400 to 700 nm": 20, "700 to 1350 nm": 6.1}, "mean_interband_ε2_from_800_to_2500_nm": 27}, "structure": {"cell": {"a": 4.269, "b": 10.27, "c": 6.948}, "sites": [["Ca", "4c", 0, 0.0722, 0.25], ["Pt", "4c", 0, 0.7897, 0.25], ["Ga", "8f", 0, 0.3558, 0.0555]], "relaxed_in": "r²SCAN", "starting_structure": "a calculated one from the Materials Cloud three-dimensional crystals database, as copied in the data set Massive Atomic Diversity"}, "ground_state": {"method": "r²SCAN", "program": "dft", "energy_above_hull_meV_per_atom": 0, "magnetic_order": "none"}, "notes_on_the_results": {"notes": ["The free electrons' plasma energy is 5.32 eV (5.9 along a, 4.2 along b and 5.7 along c). The plasmon is given for light polarised along a, where the crystal conducts best. That polarisation's ε₁ first rises through zero at 3.62 eV, but with an ε₂ of 8.1 that is too damped to count as a plasmon. The lowest zero that is sharp, or has little loss, is the plasmon at 13.59 eV.", "For light polarised along a, the ε₂ of the transitions between bands is already over 1 at 0.3 eV, the lowest energy that is looked at, so no onset is given. A clear window, in which it stays under 1 just above the plasmon, is looked for only where the plasmon lies under 5 eV.", "At 633 nm, by axis, ε is −6.9 + 9.9i along a, 3.2 + 18i along b and −2.3 + 17i along c. Depending on the polarisation, it reflects 60% along a, 50% along b and 54% along c, a contrast of 11 points by the unrounded values.", "The absorption of a small sphere of it in water has no strong, clear peak between 0.5 and 5 eV, but rises to 85 μm² per μm³ by 5 eV. The sphere's plasmon needs ε₁ near −3.5 and a small ε₂.", "From 5.71 eV to 6.85 eV, ε₁ is negative for one polarisation and positive for another, and that is the widest of several such stretches. But to count as hyperbolic it has to be larger in size than ε₂ in both, and no such range is 0.05 eV wide. Within that stretch it comes nearest at 6.36 eV, where ε is −2.1 + 5.5i along a, 1.6 + 4.6i along b and −0.62 + 4.4i along c."]}, "run_times": {"this_property": ["r²SCAN single point with independent-particle optics (8 atoms, 480 k-points, 65 empty bands): 12 min on 4 vCPUs (AMD EPYC)."]}}